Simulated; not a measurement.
{"material": "amorphous As₁₇Ge₁₀Se₇₃", "family": "infrared chalcogenide glasses", "design": {"base": "Se", "second": "Ge", "second_percent": 10, "third": "As", "third_percent": 17, "fourth": null, "fourth_percent": 0}, "nominal_atomic_percent": {"As": 17.0, "Ge": 10.0, "Se": 73.0}, "method": "One cell of this glass, which learned potentials quenched from the melt and DFT then relaxed. One cell's values scatter about the glass's. The melts were cooled under a load, which was chosen to bring six trial glasses near their measured densities. So fast a quench leaves more disorder than a real glass has, and the composition may really crystallise or unmix. VASP then calculated the cells in r²SCAN+rVV10 at one k-point, without spin. A cell counts as relaxed if no force is over 0.15 eV/Å. A learned potential proposes how the ions follow a strain or a field, and directions in which it slides are pinned. That can leave one cell's modulus a fifth too high. The moduli are Voigt's averages, an upper bound. Neighbours are counted within 0.4 Å of the sum of their covalent radii but not across four-membered rings, and their means are over the atoms. The mean bond length averages each kind of bond's median. The formation energy is from the elements' crystals and molecules, whose runs had their own cutoff and k-meshes, with no correction. The electrons' responses are plain r²SCAN's. The spectrum is of independent electrons on a finer mesh, with the empty bands raised by HSE06's shift. Tauc's line is fitted where α is 100,000 to 400,000 per cm. The index is at 1550 nm, from that spectrum alone. The index leaves out the defects' absorption, below the Tauc gap or under 0.25 eV in r²SCAN. A nearly gapless cell's index can be a fifth from the others'.", "check_against_measurements": {"summary": "Against measurements on chalcogenide films and glasses, this method's mean error, and its root-mean-square error in a change, were: density 3% low and 4% (32 cases, and 1 with no value); Young's modulus 14% low and 20% (32 cases); index 7% high and 11% (18 cases); dielectric constant κ 4% high and 24% (8 cases, and 2 with no value); Tauc gap 22% low and 29% (27 cases). Over amorphous materials of all sorts, they were 1% high and 2% for 50 bond lengths, and 1% high and 13% for 53 coordination numbers. Between like materials the Tauc gap did no better than predicting no change. There were too few cases to judge dielectric constant κ. No formation energy or thermal conductivity was compared.", "properties": {"density": {"bar": "met", "least_change_taken_as_resolved": "10%"}, "Young's modulus": {"bar": "missed, with an error in a change of 20%, against a bar of 13% and 44% for predicting no change", "least_change_taken_as_resolved": "22%"}, "refractive index": {"bar": "missed, with an error in a change of 11%, against a bar of 3.5% and 22% for predicting no change", "least_change_taken_as_resolved": "13%"}, "mean bond length": {"bar": "missed, with an error in a change of 2.7% among films, against a bar of 2% and 22% for predicting no change", "least_change_taken_as_resolved": "4%"}, "mean coordination number": {"bar": "missed, with an error in a change of 13% (15% among films), against a bar of 10% and 69% for predicting no change", "least_change_taken_as_resolved": "17%"}}, "failed": {"Tauc gap, between like materials": "an error in a change of 29%, against a bar of 9% and 24% for predicting no change"}}, "atoms_in_the_cell": {"As": 18, "Ge": 10, "Se": 75}, "density_g_per_cm3": 4.318, "youngs_modulus_gpa": 14.408, "mean_coordination": 2.369, "mean_bond_length_angstrom": 2.396, "formation_energy_ev_per_atom": -0.058, "static_dielectric_constant": 10.045, "refractive_index": 2.673, "tauc_gap_ev": 1.633, "bulk_modulus_gpa": 12.353, "shear_modulus_gpa": 5.518, "electronic_dielectric_constant": 7.15, "hse06_gap_between_levels_at_gamma_ev": 1.528, "failures": [], "structure_from_the_learned_potential": {"cubic_cell_side_angstrom": 14.592, "positions_angstrom": {"As": [[8.331, 1.323, 13.964], [11.542, 8.772, 1.391], [8.827, 9.39, 3.352], [9.77, 3.381, 11.88], [13.862, 0.685, 11.095], [8.665, 7.156, 5.788], [1.932, 11.165, 4.378], [7.491, 9.356, 10.008], [11.233, 0.321, 1.479], [5.946, 10.036, 8.153], [6.147, 13.347, 5.634], [10.31, 10.463, 11.757], [7.898, 0.898, 3.342], [5.97, 9.221, 3.198], [12.852, 5.785, 2.592], [12.192, 7.63, 5.394], [9.035, 6.266, 10.671], [2.721, 1.295, 9.491]], "Ge": [[4.13, 4.346, 9.241], [5.286, 13.403, 8.665], [4.798, 6.19, 13.641], [5.375, 2.879, 0.54], [13.484, 7.623, 13.405], [12.928, 4.081, 14.117], [13.317, 12.806, 8.624], [13.665, 10.747, 6.415], [3.469, 5.424, 5.904], [3.954, 11.493, 1.352]], "Se": [[11.039, 10.607, 2.763], [4.488, 8.134, 8.401], [13.758, 5.87, 4.851], [3.343, 9.474, 13.194], [12.147, 2.962, 6.043], [2.542, 2.084, 4.929], [3.382, 11.945, 13.695], [13.575, 8.505, 7.178], [14.541, 13.605, 1.27], [3.967, 13.532, 6.693], [13.098, 0.554, 8.794], [10.928, 4.794, 10.259], [4.051, 6.505, 1.309], [10.716, 6.23, 6.686], [5.71, 4.678, 6.223], [9.036, 10.706, 13.802], [5.835, 4.092, 13.176], [11.318, 12.649, 11.701], [12.86, 9.779, 14.214], [6.134, 7.006, 2.368], [0.858, 6.824, 14.513], [13.551, 1.255, 5.14], [10.098, 1.962, 6.377], [0.155, 7.219, 2.121], [2.322, 10.043, 2.286], [6.092, 0.679, 14.58], [8.708, 11.368, 10.189], [8.936, 13.383, 4.099], [4.948, 0.615, 10.163], [6.194, 1.06, 5.034], [11.474, 2.368, 13.368], [1.493, 10.231, 11.692], [9.674, 1.443, 10.496], [0.266, 3.96, 12.683], [7.443, 13.343, 7.713], [2.616, 1.022, 14.067], [0.724, 11.891, 7.711], [8.0, 0.257, 11.666], [12.479, 13.226, 0.274], [0.367, 0.917, 14.434], [3.107, 2.684, 1.154], [5.673, 5.859, 10.271], [14.011, 3.072, 10.693], [9.199, 7.98, 8.938], [6.581, 3.674, 2.408], [6.627, 7.726, 13.303], [11.692, 6.119, 13.954], [2.916, 8.898, 6.839], [9.468, 2.565, 4.074], [9.255, 13.992, 0.516], [13.448, 7.542, 11.038], [5.368, 2.918, 7.782], [3.088, 6.743, 12.178], [5.602, 9.337, 11.972], [8.683, 3.471, 1.401], [11.741, 12.0, 7.061], [0.944, 8.487, 10.344], [6.096, 10.526, 1.194], [3.543, 7.624, 4.967], [2.351, 5.308, 7.998], [4.245, 13.393, 2.782], [9.263, 7.025, 3.39], [9.045, 9.544, 5.78], [4.677, 11.365, 9.712], [11.184, 13.909, 3.73], [0.863, 1.644, 6.48], [2.083, 13.494, 3.653], [3.085, 3.164, 10.977], [13.629, 3.649, 1.769], [7.638, 4.66, 9.602], [13.328, 11.838, 10.8], [14.142, 10.939, 4.088], [9.373, 8.614, 0.201], [2.273, 4.289, 4.192], [1.547, 14.391, 10.949]]}}, "structure_relaxed_by_dft": {"cubic_cell_side_angstrom": 14.543, "positions_angstrom": {"As": [[8.381, 1.341, 14.372], [11.077, 8.717, 1.423], [8.454, 8.962, 3.684], [9.734, 3.362, 11.806], [13.99, 0.616, 11.009], [8.808, 6.556, 5.996], [2.053, 11.001, 4.536], [7.485, 9.162, 10.02], [11.143, 0.384, 1.866], [5.962, 9.766, 8.057], [6.318, 13.068, 5.175], [10.032, 10.906, 11.777], [8.783, 1.155, 4.204], [5.523, 9.311, 3.241], [12.934, 5.925, 2.406], [12.216, 7.531, 5.454], [9.006, 6.224, 10.608], [2.838, 1.214, 9.36]], "Ge": [[4.176, 4.287, 9.138], [5.276, 13.205, 8.246], [4.69, 6.175, 13.513], [5.406, 3.038, 0.587], [13.08, 7.821, 13.341], [12.86, 4.239, 13.875], [13.52, 12.605, 8.615], [13.845, 10.359, 6.568], [3.272, 5.297, 5.801], [4.077, 11.748, 1.443]], "Se": [[10.24, 10.456, 2.878], [4.426, 7.928, 8.39], [13.937, 6.068, 4.608], [3.138, 9.841, 13.15], [12.52, 2.782, 5.202], [2.749, 1.949, 4.751], [3.21, 12.11, 13.835], [13.569, 8.145, 7.361], [0.084, 14.005, 0.702], [4.106, 13.363, 6.177], [13.36, 0.406, 8.634], [10.946, 4.781, 10.29], [3.862, 6.269, 1.266], [11.003, 5.864, 6.673], [5.555, 4.661, 5.967], [8.738, 10.737, 13.829], [6.07, 4.23, 13.224], [10.543, 13.274, 11.916], [12.558, 9.888, 14.458], [5.81, 7.036, 2.322], [0.674, 7.04, 14.062], [13.775, 0.823, 4.982], [11.009, 2.203, 6.962], [0.257, 7.35, 1.816], [3.027, 9.809, 2.494], [6.065, 0.793, 0.118], [8.363, 11.381, 10.108], [9.676, 13.68, 5.191], [5.094, 0.462, 9.782], [6.413, 0.813, 4.443], [11.423, 2.406, 13.329], [0.727, 10.855, 11.444], [9.644, 1.634, 10.109], [0.147, 4.274, 12.282], [7.461, 13.032, 7.34], [2.657, 1.324, 13.755], [0.97, 11.59, 7.74], [8.567, 14.424, 11.173], [12.412, 13.449, 0.393], [0.354, 1.451, 13.878], [3.07, 2.926, 0.992], [5.636, 5.822, 10.259], [13.961, 2.994, 10.445], [9.46, 8.091, 9.097], [6.768, 3.636, 2.474], [6.239, 8.01, 13.543], [11.423, 6.162, 13.924], [2.786, 8.753, 6.903], [8.89, 2.661, 6.137], [9.045, 13.986, 1.187], [12.956, 8.036, 10.962], [5.374, 2.921, 7.58], [3.146, 6.343, 11.834], [5.175, 9.442, 12.056], [8.726, 3.368, 1.209], [11.938, 11.685, 7.084], [0.611, 8.631, 10.557], [6.29, 10.945, 1.613], [3.259, 7.541, 4.945], [2.289, 5.151, 7.947], [3.637, 13.7, 2.759], [9.17, 6.672, 3.547], [8.834, 9.001, 6.075], [4.616, 11.269, 9.412], [11.51, 13.383, 3.683], [1.135, 1.335, 6.324], [1.464, 12.969, 3.324], [3.194, 3.056, 10.879], [13.748, 3.81, 1.523], [7.666, 4.811, 9.251], [13.213, 11.78, 10.857], [14.289, 10.349, 4.216], [9.182, 8.534, 14.436], [2.128, 4.115, 4.085], [1.741, 14.284, 10.916]]}}, "run_times": ["melt and quench on a learned NEP in LAMMPS, and an anneal on PET-MAD-S 1.6, 6 runs (97 to 103 atoms): 718 to 913 s each on 4 vCPUs (AMD EPYC, Intel Xeon).", "r²SCAN+rVV10 relaxation in VASP, 6 runs (97 to 103 atoms): 572 to 2,299 s each on 16 vCPUs (AMD EPYC, Intel Xeon).", "r²SCAN response to a field in VASP, 4 runs (97 to 103 atoms): 2,281 to 2,802 s each on 16 vCPUs (AMD EPYC).", "r²SCAN+rVV10 force constants in VASP, 4 runs (97 to 103 atoms): 397 to 726 s each on 16 vCPUs (AMD EPYC, Intel Xeon).", "r²SCAN+rVV10 elastic constants in VASP, 6 runs (97 to 103 atoms): 616 to 2,345 s each on 16 vCPUs (AMD EPYC, Intel Xeon).", "HSE06 levels in VASP, 4 runs (97 to 103 atoms): 140 to 243 s each on 16 vCPUs (AMD EPYC, Intel Xeon).", "r²SCAN optical spectrum in VASP, 4 runs (97 to 103 atoms): 388 to 1,101 s each on 16 vCPUs (AMD EPYC, Intel Xeon)."]}